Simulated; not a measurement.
{"formula": "Cu3V4S8", "space_group": "Cm", "property": "optical response and colour of a metal", "method": {"name": "r²SCAN", "program": "dft", "known_error": "In our tests on 21 metals, its reflectance near 633 nm missed the measured one by 4 percentage points in the median, but by 19 to 28 in copper, TiN and AuAl₂, and in an earlier test by 38 in VN."}, "notes": ["The spectrum is that of independent particles, without local fields or spin–orbit coupling. The free electrons' damping isn't calculated, but taken as 0.1 eV. The transitions between bands are smeared by 0.1 eV, and their lifetimes, which would smooth peaks and dips, are left out.", "A reflectance is a flat surface's at normal incidence, and the colour is that of its mirror reflection in daylight. They and ε are means over polarisations. The film is free-standing and has that mean ε, and the sunlight is AM1.5G. The sphere is far smaller than the wavelength, and a value for a range is a mean over photon energy.", "r²SCAN puts the filled d bands of Cu too high, so any transitions from them begin too low, in a true metal by some tenths of an eV. These are the figures of the magnetic order that is given, and can change much with that order. The plasma energy and colour can be far off if the moments are false.", "The remaining notes are on the crystal's structure and ground state.", "Without a U, r²SCAN can turn an insulating sulfide or selenide with moments into a metal, as r²SCAN did GaV₄S₈ in our tests, though most such metals had no gap in HSE06 either.", "r²SCAN can give a metal moments that are too large, or that the real one lacks, and can choose the wrong order."], "caution": "The crystal's structure or ground state is in some doubt; see the notes after the results.", "values": {"unscreened_plasma_energy_of_free_electrons_eV": null, "polarisation_of_plasmon_and_onset": "none, as they are those of the mean ε", "lowest_plasmon_eV": null, "interband_onset_eV": null, "reflectance_percent": {"450 nm": 30, "550 nm": 36, "633 nm": 35, "650 nm": 34}, "permittivity_at_633_nm": {"ε1": 9.7, "ε2": 8.7}, "interband_ε2": {"0.5 eV": 17, "0.75 eV": 12, "1 eV": 11, "1.25 eV": 7.8, "1.5 eV": 7.5, "2 eV": 9.0, "3 eV": 7.2, "5 eV": 6.4}, "colour_CIELAB": {"L*": 66, "a*": -1, "b*": 6, "C*": 6}, "sunlight_absorbed_by_an_opaque_piece_percent": 66, "daylight_through_a_10_nm_film_percent": 42, "width_of_hyperbolic_range_eV": 0.0, "absorption_of_a_small_sphere_in_water_um2_per_um3": {"400 to 700 nm": 12, "700 to 1350 nm": 5.3}, "mean_interband_ε2_from_800_to_2500_nm": 10}, "structure": {"cell": {"a": 12.193, "b": 6.906, "c": 7.264, "beta": 123.8}, "sites": [["Cu", "2a", 0, 0, 0], ["Cu", "4b", 0.2412, 0.2444, 0.0008], ["V", "2a", 0.3554, 0, 0.5824], ["V", "2a", 0.8371, 0, 0.5677], ["V", "4b", 0.1092, 0.2765, 0.561], ["S", "2a", 0.0912, 0, 0.7892], ["S", "2a", 0.1183, 0, 0.3636], ["S", "2a", 0.6056, 0, 0.3193], ["S", "2a", 0.5984, 0, 0.8072], ["S", "4b", 0.3479, 0.2494, 0.8139], ["S", "4b", 0.3691, 0.2474, 0.365]], "relaxed_in": "r²SCAN", "starting_structure": "a measured one from the Crystallography Open Database"}, "ground_state": {"method": "r²SCAN", "program": "dft", "energy_above_hull_meV_per_atom": 73, "magnetic_order": "ferromagnetic", "kind_of_order_is_decided_in_this_method": false}, "notes_on_the_results": {"notes": ["In this method it is a semimetal, whose few free carriers depend on how the Fermi level is smeared. Their plasma energy comes out about 0.4 eV (0.6 perpendicular to the ab plane, 0.4 along a and 0.4 along b), which is too rough to count as a value, and the plasmon gets none either.", "Up to 8 eV, the mean ε₂ of the transitions between bands has local peaks of 9.8 at 2.2 eV and 8.7 at 3.6 eV. It is already over 1 at 0.3 eV, the lowest energy that is looked at, so no onset is given.", "At 633 nm, depending on the polarisation, the reflectance runs from 33 to 37%, a contrast of 4 points.", "The absorption of a small sphere of it in water has no strong, clear peak between 0.5 and 5 eV, but rises to 42 μm² per μm³ by 5 eV. The sphere's plasmon needs ε₁ near −3.5 and a small ε₂.", "The remaining notes are on the crystal's structure and ground state.", "Its volume ends 6% larger than in the measured structure from which it began, which is beyond the usual error.", "The magnetic order is undecided, since the lowest states are too close to rank with confidence."]}, "run_times": {"this_property": ["r²SCAN single point with independent-particle optics (15 atoms, 384 k-points, 96 empty bands, spin-polarised): 4.2 h on 16 vCPUs (AMD EPYC)."]}}